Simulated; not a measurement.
{"formula": "Nb2Ru5GeB2", "space_group": "P4/mbm", "property": "optical response and colour of a metal", "method": {"name": "r²SCAN", "program": "dft", "known_error": "In our tests on 21 metals, its reflectance near 633 nm missed the measured one by 4 percentage points in the median, but by 19 to 28 in copper, TiN and AuAl₂, and in an earlier test by 38 in VN."}, "notes": ["The spectrum is that of independent particles, without local fields or spin–orbit coupling. The free electrons' damping isn't calculated, but taken as 0.1 eV. The transitions between bands are smeared by 0.1 eV, and their lifetimes, which would smooth peaks and dips, are left out.", "A reflectance is a flat surface's at normal incidence, and the colour is that of its mirror reflection in daylight. They and ε are means over polarisations. The film is free-standing and has that mean ε, and the sunlight is AM1.5G. The sphere is far smaller than the wavelength, and a value for a range is a mean over photon energy. The dip is the lowest clear local minimum from 390 to 750 nm, and its place is only rough.", "The lowest plasmon is taken as the first energy at which ε₁ rises through zero with an ε₂ under 2, or under 5 if that zero is sharp. The strongest peak of energy loss can lie far higher. Over 8 eV ε₁ often grazes zero, so the plasmon can be many eV wide, and another zero could have counted. Its energy hasn't been tested against measurement."], "caution": "Some of these results are doubtful; see the notes after them.", "values": {"unscreened_plasma_energy_of_free_electrons_eV": 3.41, "least_unscreened_plasma_energy_over_polarisations_eV": 1.56, "polarisation_of_plasmon_and_onset": "along c", "lowest_plasmon_eV": 14.72, "interband_onset_eV": null, "reflectance_percent": {"450 nm": 52, "550 nm": 56, "633 nm": 54, "650 nm": 55}, "permittivity_at_633_nm": {"ε1": 18, "ε2": 28}, "dip_in_reflectance": {"wavelength_nm": 430, "reflectance_percent": 52}, "interband_ε2": {"0.5 eV": 36, "0.75 eV": 7.4, "1 eV": 8.1, "1.25 eV": 17, "1.5 eV": 24, "2 eV": 28, "3 eV": 24, "5 eV": 15}, "colour_CIELAB": {"L*": 79, "a*": -2, "b*": 2, "C*": 3}, "sunlight_absorbed_by_an_opaque_piece_percent": 46, "daylight_through_a_10_nm_film_percent": 14, "width_of_hyperbolic_range_eV": 0.07, "absorption_of_a_small_sphere_in_water_um2_per_um3": {"400 to 700 nm": 7.6, "700 to 1350 nm": 2.6}, "mean_interband_ε2_from_800_to_2500_nm": 16}, "structure": {"cell": {"a": 9.277, "c": 2.959}, "sites": [["Nb", "4g", 0.1766, 0.6766, 0], ["Ru", "2c", 0, 0.5, 0.5], ["Ru", "8j", 0.0684, 0.2141, 0.5], ["Ge", "2a", 0, 0, 0], ["B", "4g", 0.3761, 0.8761, 0]], "relaxed_in": "r²SCAN", "starting_structure": "a calculated one from the Alexandria database"}, "ground_state": {"method": "r²SCAN", "program": "dft", "energy_above_hull_meV_per_atom": 0, "magnetic_order": "none"}, "notes_on_the_results": {"notes": ["The free electrons' plasma energy is 3.41 eV (1.6 across c and 5.5 along c). The plasmon is given for light polarised along c, where the crystal conducts best. That polarisation's ε₁ first rises through zero at 0.92 eV, but with an ε₂ of 8.5 that is too damped to count as a plasmon. The lowest zero that is sharp, or has little loss, is the plasmon at 14.72 eV.", "Up to 8 eV, the mean ε₂ of the transitions between bands has a local peak of 31 at 2.2 eV. For light polarised along c, the ε₂ of the transitions between bands is already over 1 at 0.3 eV, the lowest energy that is looked at, so no onset is given. A clear window, in which it stays under 1 just above the plasmon, is looked for only where the plasmon lies under 5 eV.", "At 633 nm, depending on the polarisation, it reflects 56% across c and 50% along c, a contrast of 6 points.", "Between 0.5 and 5 eV, a small sphere of it in water absorbs with its most prominent peak at 0.88 eV, where its cross-section for each volume is 4.5 μm² per μm³ and ε is −3.9 + 8.5i for the polarisation that absorbs most. By 5 eV that cross-section has risen further, to 36. The sphere's plasmon needs ε₁ near −3.5 and a small ε₂.", "From 0.76 eV to 0.83 eV the crystal is hyperbolic: ε₁ is negative for one polarisation and positive for another, and in both larger in size than ε₂. The loss matters least at 0.80 eV, where ε is 14 + 8.6i across c and −14 + 8.8i along c. Its lower end is set by the positive ε₁, and just beyond it ε is 8.9 + 11i across c. Its upper end is set by the negative ε₁, and just beyond it ε is −8.4 + 8.6i along c.", "Its free electrons move almost only along one direction. Such a metal often opens a gap by a Peierls distortion, which needs a larger cell or less symmetry than the relaxation allows."]}, "run_times": {"this_property": ["r²SCAN single point with independent-particle optics (20 atoms, 256 k-points, 281 bands, k·p interpolation between the k-points): 7.4 min on 4 vCPUs (Intel Xeon)."]}}